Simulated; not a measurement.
{"formula": "LaIrZn3", "space_group": "Cmcm", "property": "optical response and colour of a metal", "method": {"name": "r²SCAN", "program": "dft", "known_error": "In our tests on 21 metals, its reflectance near 633 nm missed the measured one by 4 percentage points in the median, but by 19 to 28 in copper, TiN and AuAl₂, and in an earlier test by 38 in VN."}, "notes": ["The spectrum is that of independent particles, without local fields or spin–orbit coupling. The free electrons' damping isn't calculated, but taken as 0.1 eV. The transitions between bands are smeared by 0.1 eV, and their lifetimes, which would smooth peaks and dips, are left out.", "A reflectance is a flat surface's at normal incidence, and the colour is that of its mirror reflection in daylight. They and ε are means over polarisations. The film is free-standing and has that mean ε, and the sunlight is AM1.5G. The sphere is far smaller than the wavelength, and a value for a range is a mean over photon energy. The dip is the lowest clear local minimum from 390 to 750 nm, and its place is only rough.", "r²SCAN misplaces the f levels of La, so the transitions from or to them are unreliable.", "The lowest plasmon is taken as the first energy at which ε₁ rises through zero with an ε₂ under 2, or under 5 if that zero is sharp. The strongest peak of energy loss can lie far higher. Over 8 eV ε₁ often grazes zero, so the plasmon can be many eV wide, and another zero could have counted. Its energy hasn't been tested against measurement."], "structure": {"cell": {"a": 6.165, "b": 11.087, "c": 5.561}, "sites": [["La", "4c", 0, 0.242, 0.25], ["Ir", "4c", 0, 0.8604, 0.25], ["Zn", "4c", 0, 0.6332, 0.25], ["Zn", "8e", 0.2456, 0, 0]], "relaxed_in": "r²SCAN", "starting_structure": "a calculated one from the Alexandria database"}, "values": {"unscreened_plasma_energy_of_free_electrons_eV": 4.24, "least_unscreened_plasma_energy_over_polarisations_eV": 3.56, "polarisation_of_plasmon_and_onset": "along a", "lowest_plasmon_eV": 12.39, "interband_onset_eV": null, "reflectance_percent": {"450 nm": 52, "550 nm": 56, "633 nm": 63, "650 nm": 63}, "permittivity_at_633_nm": {"ε1": -8.2, "ε2": 18}, "dip_in_reflectance": {"wavelength_nm": 480, "reflectance_percent": 48}, "interband_ε2": {"0.5 eV": 91, "0.75 eV": 58, "1 eV": 37, "1.25 eV": 34, "1.5 eV": 26, "2 eV": 17, "3 eV": 14, "5 eV": 6.2}, "plasmonic_quality_−ε1/ε2_at_633_nm": 0.46, "colour_CIELAB": {"L*": 80, "a*": 6, "b*": 5, "C*": 8}, "sunlight_absorbed_by_an_opaque_piece_percent": 36, "daylight_through_a_10_nm_film_percent": 29, "width_of_hyperbolic_range_eV": 0.0, "absorption_of_a_small_sphere_in_water_um2_per_um3": {"400 to 700 nm": 18, "700 to 1350 nm": 4.6}, "mean_interband_ε2_from_800_to_2500_nm": 45}, "ground_state": {"method": "r²SCAN", "program": "dft", "energy_above_hull_meV_per_atom": 52, "magnetic_order": "none"}, "notes_on_the_results": {"notes": ["The free electrons' plasma energy is 4.24 eV (4.6 along a, 3.6 along b and 4.5 along c). The plasmon is given for light polarised along a, where the crystal conducts best. That polarisation's ε₁ first rises through zero at 2.52 eV, but with an ε₂ of 9.2 that is too damped to count as a plasmon. The lowest zero that is sharp, or has little loss, is the plasmon at 12.39 eV.", "For light polarised along a, the ε₂ of the transitions between bands is already over 1 at 0.3 eV, the lowest energy that is looked at, so no onset is given. A clear window, in which it stays under 1 just above the plasmon, is looked for only where the plasmon lies under 5 eV.", "At 633 nm, depending on the polarisation, it reflects 65% along a, 66% along b and 59% along c, a contrast of 8 points by the unrounded values.", "The absorption of a small sphere of it in water has no strong, clear peak between 0.5 and 5 eV, but rises to 82 μm² per μm³ by 5 eV. The sphere's plasmon needs ε₁ near −3.5 and a small ε₂.", "From 6.78 eV to 7.24 eV, ε₁ is negative for one polarisation and positive for another, and that is the widest of several such stretches. But to count as hyperbolic it has to be larger in size than ε₂ in both, and no such range is 0.05 eV wide. Within that stretch it comes nearest at 6.96 eV, where ε is 0.71 + 4.1i along a, −1.3 + 5.3i along b and −2.0 + 4.0i along c."]}, "run_times": {"this_property": ["r²SCAN single point with independent-particle optics (10 atoms, 336 k-points, 168-point k-mesh for the optics, 156 bands, k·p interpolation between the k-points): 2.2 min on 4 vCPUs (AMD EPYC)."]}}